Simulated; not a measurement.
{"formula": "La2Rh3CuSn4", "space_group": "P-4m2", "property": "optical response and colour of a metal", "method": {"name": "r²SCAN", "program": "dft", "known_error": "In our tests on 21 metals, its reflectance near 633 nm missed the measured one by 4 percentage points in the median, but by 19 to 28 in copper, TiN and AuAl₂, and in an earlier test by 38 in VN."}, "notes": ["The spectrum is that of independent particles, without local fields or spin–orbit coupling. The free electrons' damping isn't calculated, but taken as 0.1 eV. The transitions between bands are smeared by 0.1 eV, and their lifetimes, which would smooth peaks and dips, are left out.", "A reflectance is a flat surface's at normal incidence, and the colour is that of its mirror reflection in daylight. They and ε are means over polarisations. The film is free-standing and has that mean ε, and the sunlight is AM1.5G. The sphere is far smaller than the wavelength, and a value for a range is a mean over photon energy. The dip is the lowest clear local minimum from 390 to 750 nm, and its place is only rough.", "r²SCAN misplaces the f levels of La, so the transitions from or to them are unreliable.", "The lowest plasmon is taken as the first energy at which ε₁ rises through zero with an ε₂ under 2, or under 5 if that zero is sharp. The strongest peak of energy loss can lie far higher. Over 8 eV ε₁ often grazes zero, so the plasmon can be many eV wide, and another zero could have counted. Its energy hasn't been tested against measurement."], "values": {"unscreened_plasma_energy_of_free_electrons_eV": 4.22, "least_unscreened_plasma_energy_over_polarisations_eV": 2.75, "polarisation_of_plasmon_and_onset": "across c", "lowest_plasmon_eV": 13.28, "interband_onset_eV": null, "reflectance_percent": {"450 nm": 37, "550 nm": 47, "633 nm": 49, "650 nm": 50}, "permittivity_at_633_nm": {"ε1": -2.1, "ε2": 12}, "dip_in_reflectance": {"wavelength_nm": 390, "reflectance_percent": 34}, "interband_ε2": {"0.5 eV": 71, "0.75 eV": 41, "1 eV": 28, "1.25 eV": 18, "1.5 eV": 14, "2 eV": 12, "3 eV": 8.0, "5 eV": 7.6}, "plasmonic_quality_−ε1/ε2_at_633_nm": 0.17, "colour_CIELAB": {"L*": 74, "a*": -3, "b*": 10, "C*": 10}, "sunlight_absorbed_by_an_opaque_piece_percent": 42, "daylight_through_a_10_nm_film_percent": 37, "width_of_hyperbolic_range_eV": 0.0, "absorption_of_a_small_sphere_in_water_um2_per_um3": {"400 to 700 nm": 24, "700 to 1350 nm": 7.5}, "mean_interband_ε2_from_800_to_2500_nm": 31}, "structure": {"cell": {"a": 4.593, "c": 10.378}, "sites": [["La", "2g", 0, 0.5, 0.2429], ["Rh", "1a", 0, 0, 0], ["Rh", "2g", 0, 0.5, 0.6271], ["Cu", "1b", 0.5, 0.5, 0], ["Sn", "1c", 0.5, 0.5, 0.5], ["Sn", "1d", 0, 0, 0.5], ["Sn", "2g", 0, 0.5, 0.8755]], "relaxed_in": "r²SCAN", "starting_structure": "a calculated one from the Alexandria database"}, "ground_state": {"method": "r²SCAN", "program": "dft", "energy_above_hull_meV_per_atom": 27, "magnetic_order": "none"}, "notes_on_the_results": {"notes": ["The free electrons' plasma energy is 4.22 eV (4.8 across c and 2.8 along c). The plasmon is given for light polarised across c, where the crystal conducts best. That polarisation's ε₁ first rises through zero at 2.73 eV, but with an ε₂ of 7.7 that is too damped to count as a plasmon. The lowest zero that is sharp, or has little loss, is the plasmon at 13.28 eV.", "Up to 8 eV, the mean ε₂ of the transitions between bands has a local peak of 9.6 at 4.1 eV. For light polarised across c, the ε₂ of the transitions between bands is already over 1 at 0.3 eV, the lowest energy that is looked at, so no onset is given. A clear window, in which it stays under 1 just above the plasmon, is looked for only where the plasmon lies under 5 eV.", "At 633 nm, depending on the polarisation, it reflects 51% across c and 46% along c, a contrast of 5 points.", "The absorption of a small sphere of it in water has no strong, clear peak between 0.5 and 5 eV, but rises to 56 μm² per μm³ by 5 eV. The sphere's plasmon needs ε₁ near −3.5 and a small ε₂.", "From 4.31 eV to 5.48 eV, ε₁ is negative for one polarisation and positive for another, and that is the widest of several such stretches. But to count as hyperbolic it has to be larger in size than ε₂ in both, and no such range is 0.05 eV wide. Within that stretch it comes nearest at 5.28 eV, where ε is 2.2 + 8.2i across c and −0.90 + 7.2i along c."]}, "run_times": {"this_property": ["r²SCAN single point with independent-particle optics (10 atoms, 294 k-points, 147-point k-mesh for the optics, 180 bands, k·p interpolation between the k-points): 1.9 min on 4 vCPUs (AMD EPYC)."]}}